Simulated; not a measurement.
{"material": "amorphous Mg₀.₉Al₀.₁O₁.₀₅ on monolayer MoS₂", "family": "amorphous insulators on monolayer channels", "design": {"channel": "MoS2", "host": "Mg", "guest": "Al", "share": 0.1, "nitrogen": 0}, "what": "one periodic stack of amorphous Mg₀.₉Al₀.₁O₁.₀₅ and monolayer MoS₂, with two interfaces", "formula": "Al8Mg67Mo12H8O83S24", "method": "A stack is periodic, with one perfect trigonal prismatic sheet of 12 formula units between the two faces of a film of the insulator. The film was melted and quenched alone by the learned potential PET-MAD, with every mass set to 25 u, and four hydrogens on each face, which extra anions balance (two H₂O in an oxide). Restraints kept it within 21 Å, the anions apart, and each hydrogen on an anion near its face. That potential, with D3's dispersion, laid the sheet on the film and set the stack's height. Then r²SCAN+rVV10 relaxed its atoms for up to about eight steps at Γ, and r²SCAN at one other k-point lined up the sheet and the film's middle by the potentials at their atoms. The insulator's edges are medians over 6 cells of the glass alone, which PET-MAD quenched and r²SCAN relaxed. They are from PBE0 with 1/ε∞ of exact exchange, in one snapshot of PET-MAD's zero-point and 300 K vibrations. The sheet is cut from the 2H crystal, as r²SCAN+rVV10 relaxes that. Its edges are the free sheet's in HSE06, each moved as spin–orbit coupling moves r²SCAN's. The code is our DFT code, but for the crystal, the spin–orbit shifts and the glass's ε∞, which are VASP's.", "check_against_measurements": {"summary": "This method failed its check, against 20 barriers for holes by photoemission on MoS₂ and WS₂ of one or more layers. A change of insulator was 1.31 eV off (root mean square), where 0.5 was allowed and predicting no change gives 1.28. The values were 1.0 eV off, and the worst, one each of TiO₂ and ZnO, 2.5 eV. Three changes of channel on silica were 0.95 eV off, against 0.57. Six conduction edges by internal photoemission were from 0.4 eV too low to 1.4 eV too high. These figures are from before hydrogen was tethered to the anions in the melt. The channel's gap, which the barrier for electrons subtracts, is unchecked, as are the density, the permittivity and the bonds.", "properties": {}}, "caveats": ["The barriers rest on the dipoles of the film's faces, which the potential and the assumed amount of hydrogen set, and the standard errors leave that out. The potential feels no long-range field, and nothing keeps a film unpolarised. So a stack's barriers are for the film's middle, between faces whose own can differ by 2 eV. An insulator that is grown on a sheet may meet it quite differently, and its screening of the sheet's gap isn't included.", "A stack has a gap if r²SCAN gives it over 0.3 eV at its one k-point. The others are averaged in, and the mean is unsound if they are the majority.", "By our own rule, a cell is partly crystallised if its cations' strongest Bragg peak is over half a perfect crystal's. Glassy ones have 0.15 to 0.4 of it, and some lie between.", "The hybrid's gaps of these glasses can miss those of real films by about 2 eV either way. Silica's is 9.9 eV against a measured 8.9 (Afanas'ev and Stesmans, 2000).", "The quick quench leaves defects in some films, such as molecules of water, or silicon with under four anions."], "this_stack": {"electron_barrier_ev": 3.167, "hole_barrier_ev": 0.465, "r2scan_gap_at_one_k_point_ev": 0.762}, "mean_of_all_stacks": {"electron_barrier_ev": 2.899, "hole_barrier_ev": 0.736, "percent_with_a_gap": 100.0}, "partly_crystallised": false, "strongest_bragg_peak_of_the_cations": 0.355, "closest_pair_across_without_hydrogen": {"atoms": "S–Mg", "angstrom": 2.77}, "hydrogens_on_no_anion": 0, "oxygens_with_two_or_more_hydrogens": 0, "quench_ps": 15.6, "structure_from_learned_potential": {"lattice_angstrom": [[11.0, 0.0, 0.0], [-5.5, 9.526, 0.0], [0.0, 0.0, 26.668]], "sites_fractional": [["Mo", 0.1618, 0.6518, 0.047], ["S", 0.8289, 0.315, 0.992], ["S", 0.828, 0.3173, 0.1067], ["Mo", 0.3298, 0.9859, 0.0471], ["S", 0.9924, 0.6483, 0.9898], ["S", 0.995, 0.6508, 0.1057], ["Mo", 0.1621, 0.1519, 0.0479], ["S", 0.8293, 0.8189, 0.9896], ["S", 0.8271, 0.8173, 0.1058], ["Mo", 0.3291, 0.4855, 0.0471], ["S", 0.9953, 0.1514, 0.9899], ["S", 0.994, 0.1503, 0.1061], ["Mo", 0.4953, 0.8183, 0.0464], ["S", 0.1621, 0.4853, 0.9892], ["S", 0.164, 0.4874, 0.1058], ["Mo", 0.4948, 0.3182, 0.0478], ["S", 0.1607, 0.9858, 0.9892], ["S", 0.1625, 0.9828, 0.1053], ["Mo", 0.6607, 0.6509, 0.047], ["S", 0.3284, 0.3178, 0.9893], ["S", 0.329, 0.32, 0.1061], ["Mo", 0.827, 0.9844, 0.0476], ["S", 0.495, 0.6511, 0.9883], ["S", 0.4953, 0.6524, 0.1051], ["Mo", 0.6597, 0.1491, 0.0483], ["S", 0.3275, 0.82, 0.9884], ["S", 0.3291, 0.8186, 0.1048], ["Mo", 0.8267, 0.4837, 0.0483], ["S", 0.4969, 0.1533, 0.9896], ["S", 0.4942, 0.1518, 0.1062], ["Mo", 0.9945, 0.8166, 0.0476], ["S", 0.6608, 0.4835, 0.9892], ["S", 0.6603, 0.4856, 0.1062], ["Mo", 0.9972, 0.3185, 0.0485], ["S", 0.6621, 0.9858, 0.9888], ["S", 0.6599, 0.9829, 0.1053], ["O", 0.0783, 0.7864, 0.8856], ["Mg", 0.1677, 0.4301, 0.519], ["O", 0.6841, 0.1855, 0.4757], ["O", 0.5394, 0.5891, 0.4635], ["O", 0.092, 0.2648, 0.2994], ["O", 0.346, 0.715, 0.4092], ["Mg", 0.5869, 0.4838, 0.6842], ["O", 0.0394, 0.725, 0.5404], ["O", 0.5662, 0.5088, 0.3515], ["Mg", 0.4186, 0.4776, 0.7998], ["Mg", 0.179, 0.526, 0.857], ["O", 0.6539, 0.2785, 0.8073], ["Al", 0.6725, 0.4279, 0.7711], ["O", 0.7525, 0.5579, 0.8189], ["Mg", 0.0853, 0.1269, 0.4498], ["Mg", 0.6942, 0.1425, 0.3422], ["Mg", 0.9273, 0.9693, 0.6997], ["O", 0.2112, 0.3437, 0.5777], ["Mg", 0.2289, 0.2616, 0.2519], ["Mg", 0.7703, 0.119, 0.2532], ["Mg", 0.2507, 0.2231, 0.5313], ["Mg", 0.8895, 0.5046, 0.3864], ["O", 0.5223, 0.9776, 0.789], ["O", 0.5874, 0.3834, 0.2561], ["Mg", 0.8785, 0.2501, 0.4481], ["Mg", 0.1813, 0.9523, 0.6546], ["Mg", 0.3096, 0.2278, 0.7364], ["Mg", 0.8499, 0.7364, 0.3076], ["O", 0.338, 0.7345, 0.8709], ["O", 0.5842, 0.0056, 0.3914], ["O", 0.2239, 0.2868, 0.7885], ["Mg", 0.5428, 0.165, 0.6508], ["Al", 0.5534, 0.5113, 0.2812], ["Al", 0.1811, 0.9999, 0.3357], ["O", 0.3735, 0.9936, 0.6712], ["O", 0.8798, 0.5783, 0.3214], ["O", 0.0473, 0.3248, 0.8776], ["Mg", 0.476, 0.9095, 0.2478], ["O", 0.2942, 0.1599, 0.3024], ["O", 0.698, 0.1904, 0.6969], ["O", 0.2655, 0.6373, 0.5051], ["O", 0.7505, 0.966, 0.7125], ["O", 0.913, 0.2187, 0.7869], ["Mg", 0.7931, 0.9285, 0.4825], ["O", 0.2127, 0.3132, 0.4752], ["Mg", 0.8989, 0.0179, 0.3668], ["O", 0.9693, 0.3781, 0.5069], ["O", 0.3987, 0.7629, 0.7174], ["Mg", 0.2372, 0.7656, 0.4519], ["Mg", 0.9536, 0.7026, 0.722], ["Mg", 0.6269, 0.4057, 0.8707], ["Mg", 0.6977, 0.6016, 0.5067], ["O", 0.6557, 0.9313, 0.2213], ["O", 0.9077, 0.8317, 0.7554], ["Mg", 0.8193, 0.317, 0.5589], ["O", 0.0494, 0.6151, 0.4313], ["O", 0.9438, 0.9969, 0.5333], ["Mg", 0.5889, 0.3935, 0.5771], ["O", 0.3902, 0.9705, 0.4695], ["O", 0.786, 0.8141, 0.3606], ["O", 0.8067, 0.4213, 0.891], ["Mg", 0.4857, 0.1938, 0.2846], ["Mg", 0.6989, 0.6618, 0.4086], ["O", 0.1506, 0.7959, 0.7571], ["Mg", 0.9067, 0.7067, 0.5992], ["O", 0.2722, 0.5519, 0.7921], ["O", 0.938, 0.3468, 0.3795], ["Mg", 0.2775, 0.8795, 0.8868], ["O", 0.3413, 0.9675, 0.2208], ["O", 0.1409, 0.0924, 0.2095], ["O", 0.1874, 0.0381, 0.4847], ["Mg", 0.7439, 0.0703, 0.6486], ["O", 0.7234, 0.4795, 0.4265], ["Mg", 0.3188, 0.0705, 0.4267], ["Mg", 0.408, 0.8469, 0.6415], ["O", 0.551, 0.6344, 0.6721], ["Mg", 0.5703, 0.9763, 0.5589], ["Mg", 0.6604, 0.8362, 0.3037], ["O", 0.5689, 0.6949, 0.7884], ["Mg", 0.5926, 0.7817, 0.7206], ["O", 0.599, 0.8992, 0.4931], ["O", 0.1028, 0.0497, 0.8435], ["O", 0.8128, 0.8234, 0.8721], ["Mg", 0.9494, 0.5486, 0.4963], ["O", 0.1399, 0.0567, 0.7076], ["O", 0.9474, 0.1343, 0.6341], ["O", 0.6803, 0.6867, 0.2684], ["O", 0.2796, 0.9418, 0.3692], ["Mg", 0.1443, 0.6189, 0.7656], ["O", 0.3492, 0.0966, 0.7774], ["O", 0.1364, 0.5473, 0.3193], ["Mg", 0.01, 0.8688, 0.5039], ["O", 0.748, 0.4443, 0.5282], ["O", 0.5999, 0.8859, 0.6169], ["Mg", 0.1329, 0.3701, 0.7466], ["Mg", 0.1429, 0.9171, 0.2271], ["Mg", 0.6734, 0.7566, 0.6184], ["Mg", 0.1168, 0.9551, 0.7758], ["O", 0.0383, 0.7379, 0.6544], ["O", 0.1756, 0.0772, 0.598], ["Mg", 0.6028, 0.3091, 0.4786], ["Mg", 0.0676, 0.6709, 0.2937], ["O", 0.6945, 0.6111, 0.5821], ["O", 0.3732, 0.4532, 0.2717], ["Mg", 0.34, 0.0395, 0.532], ["O", 0.0528, 0.4816, 0.7131], ["Mg", 0.9333, 0.6148, 0.8575], ["Mg", 0.2296, 0.2725, 0.3465], ["O", 0.2781, 0.4449, 0.3797], ["O", 0.8876, 0.8669, 0.6296], ["O", 0.4472, 0.2756, 0.4216], ["Mg", 0.3814, 0.4199, 0.4343], ["O", 0.4484, 0.3821, 0.8583], ["O", 0.5862, 0.093, 0.2767], ["O", 0.4064, 0.0758, 0.8714], ["Al", 0.9896, 0.0291, 0.5961], ["O", 0.8956, 0.0842, 0.4359], ["Al", 0.4926, 0.11, 0.8135], ["Mg", 0.7591, 0.405, 0.2839], ["Mg", 0.0067, 0.9098, 0.8928], ["Mg", 0.0841, 0.591, 0.6512], ["O", 0.4901, 0.3172, 0.6414], ["O", 0.8269, 0.7691, 0.4704], ["Mg", 0.4129, 0.8656, 0.3607], ["Mg", 0.7572, 0.7398, 0.805], ["O", 0.9434, 0.4133, 0.6201], ["O", 0.8727, 0.3189, 0.2723], ["O", 0.4502, 0.7783, 0.3024], ["O", 0.791, 0.043, 0.3157], ["Mg", 0.2863, 0.2715, 0.631], ["O", 0.6429, 0.29, 0.344], ["Mg", 0.4346, 0.7572, 0.7984], ["O", 0.0686, 0.7119, 0.2226], ["Mg", 0.1632, 0.5328, 0.3965], ["Mg", 0.3309, 0.571, 0.3158], ["Mg", 0.7254, 0.0954, 0.7548], ["Mg", 0.448, 0.7037, 0.469], ["O", 0.5081, 0.3992, 0.7496], ["Mg", 0.3067, 0.1889, 0.8439], ["Mg", 0.853, 0.3773, 0.6889], ["Mg", 0.2264, 0.7228, 0.5608], ["O", 0.371, 0.9136, 0.5731], ["O", 0.024, 0.5301, 0.8235], ["O", 0.2362, 0.3723, 0.6831], ["Mg", 0.8778, 0.3361, 0.8347], ["Mg", 0.3499, 0.5816, 0.6735], ["Al", 0.0088, 0.3594, 0.315], ["Mg", 0.0451, 0.1848, 0.8258], ["Al", 0.5668, 0.0156, 0.4543], ["O", 0.6626, 0.1604, 0.5938], ["O", 0.0635, 0.8642, 0.2963], ["O", 0.2629, 0.6482, 0.6234], ["O", 0.4463, 0.2519, 0.5319], ["Mg", 0.077, 0.3362, 0.629], ["O", 0.7766, 0.5013, 0.7153], ["O", 0.1176, 0.0794, 0.3802], ["Mg", 0.354, 0.9225, 0.738], ["Al", 0.5893, 0.381, 0.3811], ["H", 0.3883, 0.0338, 0.1942], ["H", 0.6729, 0.8657, 0.2035], ["H", 0.0884, 0.0914, 0.1807], ["H", 0.0775, 0.6598, 0.1956], ["H", 0.7397, 0.7883, 0.8968], ["H", 0.404, 0.745, 0.8968], ["H", 0.0444, 0.3004, 0.9124], ["H", 0.8232, 0.4038, 0.925]]}, "structure_after_r2scan": {"lattice_angstrom": [[11.0, 0.0, 0.0], [-5.5, 9.526, 0.0], [0.0, 0.0, 26.668]], "sites_fractional": [["Mo", 0.0581, 0.6196, 0.0528], ["S", 0.7238, 0.2829, 0.9972], ["S", 0.7242, 0.2845, 0.1132], ["Mo", 0.2259, 0.9527, 0.0526], ["S", 0.8898, 0.6175, 0.9947], ["S", 0.8919, 0.6196, 0.1122], ["Mo", 0.0581, 0.1195, 0.0535], ["S", 0.7226, 0.7852, 0.995], ["S", 0.7248, 0.7846, 0.1121], ["Mo", 0.2249, 0.453, 0.053], ["S", 0.8912, 0.1194, 0.9953], ["S", 0.892, 0.1183, 0.113], ["Mo", 0.3925, 0.7856, 0.0531], ["S", 0.0569, 0.4518, 0.9949], ["S", 0.0596, 0.4545, 0.1122], ["Mo", 0.392, 0.2859, 0.0534], ["S", 0.0573, 0.9531, 0.9943], ["S", 0.0565, 0.9489, 0.1104], ["Mo", 0.558, 0.618, 0.0536], ["S", 0.225, 0.2856, 0.9949], ["S", 0.2253, 0.2874, 0.1118], ["Mo", 0.7248, 0.9523, 0.054], ["S", 0.3922, 0.6184, 0.9945], ["S", 0.3915, 0.6188, 0.1121], ["Mo", 0.5564, 0.1171, 0.0541], ["S", 0.227, 0.7863, 0.9942], ["S", 0.2259, 0.7862, 0.1108], ["Mo", 0.7248, 0.4521, 0.0543], ["S", 0.393, 0.1201, 0.9947], ["S", 0.39, 0.1189, 0.112], ["Mo", 0.8896, 0.7837, 0.0526], ["S", 0.5597, 0.4519, 0.9949], ["S", 0.558, 0.452, 0.1128], ["Mo", 0.8923, 0.2854, 0.0545], ["S", 0.5591, 0.9528, 0.9948], ["S", 0.5573, 0.9509, 0.1123], ["O", 0.0865, 0.7894, 0.8912], ["Mg", 0.191, 0.4387, 0.5164], ["O", 0.7079, 0.1954, 0.4688], ["O", 0.5637, 0.5957, 0.4614], ["O", 0.1222, 0.2754, 0.2933], ["O", 0.3674, 0.7179, 0.4077], ["Mg", 0.6093, 0.4911, 0.6826], ["O", 0.0613, 0.7321, 0.5396], ["O", 0.5961, 0.5186, 0.3453], ["Mg", 0.4381, 0.4874, 0.7998], ["Mg", 0.1998, 0.5294, 0.8587], ["O", 0.6643, 0.2866, 0.8087], ["Al", 0.6896, 0.4364, 0.7706], ["O", 0.7695, 0.5629, 0.8199], ["Mg", 0.1107, 0.1351, 0.4465], ["Mg", 0.7123, 0.1441, 0.3391], ["Mg", 0.9486, 0.9777, 0.6984], ["O", 0.2347, 0.3525, 0.5753], ["Mg", 0.2644, 0.2737, 0.2483], ["Mg", 0.7924, 0.1239, 0.2497], ["Mg", 0.2735, 0.2314, 0.5284], ["Mg", 0.9152, 0.5115, 0.3836], ["O", 0.5335, 0.982, 0.7895], ["O", 0.6198, 0.3967, 0.2512], ["Mg", 0.905, 0.2599, 0.4455], ["Mg", 0.2033, 0.9623, 0.6524], ["Mg", 0.3279, 0.2344, 0.7347], ["Mg", 0.8777, 0.7457, 0.3054], ["O", 0.3486, 0.7418, 0.872], ["O", 0.6066, 0.0038, 0.3877], ["O", 0.2396, 0.2935, 0.7866], ["Mg", 0.5635, 0.1715, 0.6499], ["Al", 0.5849, 0.5251, 0.276], ["Al", 0.2081, 0.0085, 0.3319], ["O", 0.3933, 0.0009, 0.671], ["O", 0.9076, 0.5871, 0.3181], ["O", 0.1043, 0.3358, 0.8834], ["Mg", 0.5056, 0.9106, 0.2448], ["O", 0.3231, 0.1692, 0.2989], ["O", 0.7176, 0.1966, 0.6974], ["O", 0.2908, 0.6467, 0.5047], ["O", 0.7731, 0.9751, 0.7123], ["O", 0.9038, 0.205, 0.7988], ["Mg", 0.8185, 0.9396, 0.4815], ["O", 0.2355, 0.3222, 0.4718], ["Mg", 0.9223, 0.0249, 0.3648], ["O", 0.9917, 0.3856, 0.5057], ["O", 0.4248, 0.7726, 0.7157], ["Mg", 0.2603, 0.768, 0.4514], ["Mg", 0.972, 0.7116, 0.722], ["Mg", 0.6367, 0.407, 0.8687], ["Mg", 0.7201, 0.6118, 0.5069], ["O", 0.6842, 0.9421, 0.2118], ["O", 0.9259, 0.8387, 0.7561], ["Mg", 0.8452, 0.3282, 0.5588], ["O", 0.0733, 0.6196, 0.4292], ["O", 0.9686, 0.0086, 0.5321], ["Mg", 0.6125, 0.3984, 0.5752], ["O", 0.4149, 0.9776, 0.4662], ["O", 0.8132, 0.8207, 0.3594], ["O", 0.8123, 0.4226, 0.8948], ["Mg", 0.5186, 0.212, 0.2849], ["Mg", 0.7289, 0.6703, 0.4083], ["O", 0.1688, 0.8003, 0.7619], ["Mg", 0.9308, 0.7143, 0.5989], ["O", 0.2889, 0.5612, 0.7925], ["O", 0.9684, 0.356, 0.3752], ["Mg", 0.284, 0.8834, 0.8801], ["O", 0.3626, 0.9474, 0.2108], ["O", 0.1797, 0.1007, 0.2047], ["O", 0.2112, 0.0468, 0.4822], ["Mg", 0.7661, 0.0785, 0.6481], ["O", 0.7489, 0.4889, 0.4224], ["Mg", 0.3431, 0.0774, 0.4239], ["Mg", 0.4302, 0.8569, 0.6403], ["O", 0.5793, 0.6451, 0.6713], ["Mg", 0.593, 0.9845, 0.5574], ["Mg", 0.6833, 0.8381, 0.3087], ["O", 0.5872, 0.7025, 0.7889], ["Mg", 0.6168, 0.7896, 0.7201], ["O", 0.6241, 0.9094, 0.4911], ["O", 0.1183, 0.0559, 0.8433], ["O", 0.8239, 0.8223, 0.8756], ["Mg", 0.9713, 0.5562, 0.4941], ["O", 0.1591, 0.0615, 0.7068], ["O", 0.97, 0.1435, 0.6333], ["O", 0.7104, 0.7039, 0.2647], ["O", 0.3072, 0.9518, 0.3651], ["Mg", 0.1476, 0.617, 0.7706], ["O", 0.3638, 0.105, 0.7779], ["O", 0.1635, 0.5549, 0.3142], ["Mg", 0.0345, 0.8787, 0.5035], ["O", 0.771, 0.4523, 0.5257], ["O", 0.6223, 0.894, 0.6158], ["Mg", 0.1738, 0.3938, 0.7432], ["Mg", 0.1736, 0.9202, 0.2238], ["Mg", 0.6986, 0.7662, 0.6168], ["Mg", 0.1345, 0.9644, 0.7749], ["O", 0.0605, 0.7457, 0.6555], ["O", 0.1983, 0.0873, 0.5968], ["Mg", 0.6285, 0.3193, 0.4752], ["Mg", 0.0947, 0.6792, 0.2908], ["O", 0.7183, 0.6168, 0.5823], ["O", 0.407, 0.4689, 0.2633], ["Mg", 0.3659, 0.0484, 0.529], ["O", 0.0677, 0.4857, 0.716], ["Mg", 0.9452, 0.6167, 0.8619], ["Mg", 0.2487, 0.2747, 0.3439], ["O", 0.3039, 0.4506, 0.3745], ["O", 0.9118, 0.8761, 0.6283], ["O", 0.4708, 0.2845, 0.4168], ["Mg", 0.4048, 0.4282, 0.431], ["O", 0.4603, 0.3902, 0.8595], ["O", 0.6055, 0.0998, 0.2708], ["O", 0.419, 0.0818, 0.8718], ["Al", 0.0129, 0.039, 0.595], ["O", 0.9205, 0.092, 0.4334], ["Al", 0.5049, 0.1148, 0.8136], ["Mg", 0.7902, 0.416, 0.28], ["Mg", 0.0187, 0.9164, 0.8916], ["Mg", 0.1075, 0.5991, 0.6532], ["O", 0.5133, 0.3247, 0.6401], ["O", 0.8513, 0.7778, 0.4701], ["Mg", 0.432, 0.8662, 0.3588], ["Mg", 0.7752, 0.7473, 0.806], ["O", 0.9665, 0.4228, 0.6207], ["O", 0.8993, 0.3251, 0.2672], ["O", 0.4781, 0.7833, 0.3005], ["O", 0.8127, 0.0473, 0.3124], ["Mg", 0.3125, 0.2829, 0.628], ["O", 0.6694, 0.2985, 0.3402], ["Mg", 0.45, 0.763, 0.7955], ["O", 0.0858, 0.7126, 0.2186], ["Mg", 0.1874, 0.5373, 0.3925], ["Mg", 0.3568, 0.5743, 0.3108], ["Mg", 0.7381, 0.0956, 0.7558], ["Mg", 0.4729, 0.7115, 0.4681], ["O", 0.5265, 0.409, 0.749], ["Mg", 0.3205, 0.1982, 0.8424], ["Mg", 0.8716, 0.3833, 0.6885], ["Mg", 0.2477, 0.7312, 0.56], ["O", 0.3936, 0.9231, 0.5718], ["O", 0.0355, 0.5273, 0.8301], ["O", 0.2653, 0.3868, 0.6803], ["Mg", 0.8733, 0.3374, 0.8349], ["Mg", 0.3806, 0.595, 0.669], ["Al", 0.0359, 0.3669, 0.3102], ["Mg", 0.062, 0.1956, 0.8266], ["Al", 0.5915, 0.0227, 0.4506], ["O", 0.6861, 0.17, 0.5929], ["O", 0.0911, 0.8731, 0.2922], ["O", 0.2838, 0.6576, 0.6229], ["O", 0.47, 0.2602, 0.5292], ["Mg", 0.0999, 0.3446, 0.6261], ["O", 0.7968, 0.5085, 0.716], ["O", 0.1396, 0.0845, 0.376], ["Mg", 0.3701, 0.9249, 0.7371], ["Al", 0.6151, 0.3911, 0.3772], ["H", 0.4297, 0.0428, 0.2016], ["H", 0.7051, 0.8664, 0.2126], ["H", 0.0912, 0.0852, 0.192], ["H", 0.1059, 0.6614, 0.1941], ["H", 0.7458, 0.7901, 0.8981], ["H", 0.4205, 0.761, 0.8966], ["H", 0.1295, 0.3123, 0.9149], ["H", 0.8264, 0.3972, 0.9278]]}, "definitions": "The barrier for holes is the channel's valence edge less the insulator's, and that for electrons is the insulator's conduction edge less the channel's. By our own rule, the glass's valence edge passes over one filled level for every 20 anions, which in oxides usually puts it 0.2 to 0.7 eV under the highest, and with nitrogen can put it further. Its conduction edge passes over up to as many empty levels that are spread over fewer than ten atoms.", "run_times": ["r²SCAN and HSE06 on the channel in our DFT code, 2 runs (3 to 12 atoms): 8 to 30 s each on 16 vCPUs (AMD EPYC, Intel Xeon).", "melt, quench and vibrations of the glass with PET-MAD, 6 runs (131 atoms): 1,140 to 2,102 s each on 4 vCPUs (AMD EPYC, Intel Xeon).", "r²SCAN relaxation of the glass in our DFT code, 6 runs (131 atoms): 103 to 447 s each on 16 vCPUs (AMD EPYC, Intel Xeon).", "levels of the glass in our DFT code, once with HSE06 and twice with dielectric-dependent PBE0, 6 runs (131 atoms): 285 to 595 s each on 16 vCPUs (AMD EPYC).", "melt and quench of the film with PET-MAD, 16 runs (166 atoms): 1,147 to 3,192 s each on 4 vCPUs (AMD EPYC, Intel Xeon).", "relaxation of the sheet on the film with PET-MAD and D3, 16 runs (202 atoms): 374 to 704 s each on 4 vCPUs (AMD EPYC, Intel Xeon).", "r²SCAN+rVV10 relaxation of the stack in our DFT code, 16 runs (202 atoms): 73 to 170 s each on 16 vCPUs (AMD EPYC, Intel Xeon)."]}